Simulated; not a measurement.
{"fragment": "Rh(cyclo[CCHCHCHCH])", "formula": "RhC5H4", "face": "Rh(100)", "about": "Part of a network of reactions for the thermal atomic layer deposition of Rh on itself. The slab was cut from the crystal at rev-vdW-DF2's lattice (a = 3.811 Å), and is 7.6 Å thick, with its lowest 60% of atoms held. In rev-vdW-DF2 its surface energy is 14% above that of the lowest face that was tried, (111). In rev-vdW-DF2's tests of this slab with Cl, CO and an adatom, a finer k-mesh than the energies' moved an energy of adsorption by up to 0.01 eV (0.6%), a wider cell (where the site was the same) by 0.007 eV (0.4%), and more held layers by 0.02 eV (1.1%), where the percentages are of those energies' mean size.", "method": "Plane-wave PAW DFT. rev-vdW-DF2 made the structures and vibrations, from starts that learned potentials proposed, and r²SCAN+rVV10, optB88-vdW and RPBE are single points on those structures. optB88-vdW is close kin to rev-vdW-DF2, so their agreement shows little, and RPBE has no dispersion, so it binds large fragments too weakly. A star marks what is adsorbed. Each fragment is alone in its cell on a clean face, where a film that grows is crowded and rough. Energies are electronic, with no zero-point energy unless they say so. The slab is Rh80, with its lowest 48 atoms held, in a cell of 1.16 nm² by 25 Å, with a dipole correction. Its k-mesh is 2×2 shifted for structures and 3×3 for energies, which are extrapolated from a Gaussian smearing of 0.2 eV. Each energy had a search for lower electronic states. rev-vdW-DF2's also tested for a magnet, and the other methods have spin only where it found one. Free molecules and solids were relaxed in rev-vdW-DF2 too, in cells and meshes of their own, and each method has one cutoff for them and the slab. Atoms count as bonded within 1.22 times the sum of their covalent radii plus 0.1 Å, and hollows of different stacking aren't told apart. Wavenumbers are with the slab held still, so by the reduced mass the stretch of a bond to one of its atoms is too low, by up to about half where that atom is much the lighter.", "search": "The learned potential PET-MAD relaxed 112 starts, which were made by docking it at random sites. It then tried 96 changes to the lowest. Another learned potential relaxed 144 more starts. DFT relaxed 4 of the proposed structures.", "known_errors": ["Against 9 binding energies of H, O and small molecules on Ru, Rh and Ir, derived from measurements, the mean absolute error was 0.33 eV (29% of the mean size) in rev-vdW-DF2, 0.49 (43%) in r²SCAN+rVV10, 0.33 (29%) in optB88-vdW and 0.29 (25%) in RPBE. In rev-vdW-DF2, all of them were too strong. RPBE's error is mostly that of NH₃ and two alkanes, which it binds too weakly or not at all. In rev-vdW-DF2, 7 differences between them of over 0.2 eV (0.61 on average) were 25% off, and 100% had the right sign. So rev-vdW-DF2 missed our pass mark (0.2 eV and 25%, with differences under 50% off and 85% right in sign). Trends between faces are barely tested. No measured case had a halogen, a precursor or a large ligand, or was on Mo or a compound.", "In all 26 whole reactions that were checked against tabulated enthalpies (of metal halides, carbonyls and RuO₄), all four methods put the way from the gaseous precursor to the film too far uphill, by a mean 1.6 to 1.9 eV a molecule (47% to 57% of the mean size). Their spread doesn't show this error, and how it's shared among the steps is unknown.", "A random 75 early fragments were searched again, about three times as hard and from another seed. In rev-vdW-DF2 that found a state over 0.1 eV lower (3% of a mean formation energy) in 6 of them, by at most 0.8 eV. The larger ones among them had had about 50 to 65 starts on PET-MAD, where later ones have 112."], "first_starts_that_became_something_else_on_PET-MAD": {"Rh(cyclo[CCCHCHCH])* + H*": 5}, "formation_energy_eV": {"reaction": "Rh(solid) + 5 CH4(g) → Rh(cyclo[CCHCHCHCH])* + 8 H2(g)", "rev-vdW-DF2": 4.83, "r²SCAN+rVV10": 5.24, "optB88-vdW": 4.91, "RPBE": 6.63, "range": "1.80 eV, 33% of their mean size (0.41 eV without RPBE)", "signs": "agree"}, "in_rev-vdW-DF2": {"bonded": "Rh to 4 Rh; C to 2 Rh (×3); C to 1 Rh (×2)", "bonds_to_the_slab_Å": {"Rh1–Rh(s)": [2.53, 2.53, 2.71, 2.72], "C2–Rh(s)": [2.34, 2.34], "C3–Rh(s)": [2.27, 2.51], "C5–Rh(s)": [2.14], "C7–Rh(s)": [2.14], "C9–Rh(s)": [2.27, 2.51]}, "own_bonds_Å": {"Rh1–C2": 1.95, "C2–C3": 1.47, "C3–C5": 1.46, "C5–C7": 1.47, "C2–C9": 1.47, "C7–C9": 1.46}, "bader_charge_e": -0.26, "bader_charges_e": {"Rh1": 0.11, "C2": -0.2, "C3": -0.13, "C5": -0.09, "C7": -0.09, "C9": -0.13}, "work_function_eV": {"clean": 5.37, "with_it": 4.63}, "d_band_centre_of_the_bonded_atoms_when_clean_eV": -1.69, "largest_move_of_a_slab_atom_Å": 0.12, "wavenumbers_cm-1": "86 90 102 146 172 245 297 313 362 537 576 713 734 748 771 827 851 923 958 997 1020 1086 1218 1220 1289 1299 3049 3059 3078 3080", "poses_and_their_eV_above_it_on_the_structures_mesh": [["Rh to 4 Rh; C to 2 Rh (×3); C to 1 Rh (×2)", 0.0], ["Rh to 4 Rh; C to 1 Rh (×4); C to 2 Rh", 0.0], ["Rh to 4 Rh; C to 2 Rh (×2); C to 1 Rh", 0.36], ["Rh to 4 Rh; C to 2 Rh; C to 1 Rh", 0.66]], "structure_Å": "Rh1 0.00 0.00 1.80; C2 -1.94 0.00 1.96; C3 -2.81 -1.18 2.03; H4 -2.49 -2.14 2.45; C5 -4.19 -0.73 2.10; H6 -4.96 -1.29 2.64; C7 -4.19 0.74 2.10; H8 -4.95 1.31 2.64; C9 -2.80 1.19 2.03; H10 -2.48 2.14 2.45; Rh(s) -1.61 -1.39 0.11; Rh(s) -1.61 1.39 0.11; Rh(s) 1.13 -1.39 0.02; Rh(s) 1.13 1.40 0.02; Rh(s) -4.36 -1.36 0.07; Rh(s) -4.36 1.36 0.07"}, "notes_on_the_results": {"doubts": ["It has a ring that lies on the slab, and holds its Rh by only one carbon, so it's well on the way to splitting."]}, "run_times": ["a search for a fragment's poses with the learned potential PET-MAD (90 atoms): 774 s on 16 vCPUs (AMD EPYC).", "relaxations with a learned potential, and not DFT (90 atoms): 30 s on one shared H100.", "rev-vdW-DF2 relaxation of a slab, 5 runs (80 to 90 atoms): 67 to 692 s each on 16 vCPUs (AMD EPYC, Intel Xeon).", "rev-vdW-DF2 single point on a slab, with a search for lower electronic states, 3 runs (80 to 90 atoms): 36 to 602 s each on 16 vCPUs (AMD EPYC).", "r²SCAN+rVV10 single point on a slab, with a search for lower electronic states, 2 runs (80 to 90 atoms): 157 to 314 s each on 16 vCPUs (AMD EPYC, Intel Xeon).", "optB88-vdW single point on a slab, with a search for lower electronic states, 2 runs (80 to 90 atoms): 118 to 129 s each on 16 vCPUs (Intel Xeon).", "RPBE single point on a slab, with a search for lower electronic states, 2 runs (80 to 90 atoms): 59 to 153 s each on 16 vCPUs (AMD EPYC, Intel Xeon).", "rev-vdW-DF2 force constants of an adsorbate by finite differences in the DFT code, 2 runs (90 atoms): 806 to 869 s each on 16 vCPUs (AMD EPYC)."]}